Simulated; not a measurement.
{"formula": "Tl2PdPt3S6", "space_group": "P-3m1", "property": "Bader charges", "method": {"name": "r²SCAN, with Bader's analysis of the density", "program": "our DFT code", "known_error": "In our tests on over 100 crystals, our DFT code's and VASP's mean charges of an element differed by 0.01 e in the median, and by about 0.3 e at most, in perchlorates, where our DFT code's match a calculation with all the electrons."}, "notes": ["A Bader charge is not an oxidation state: in a salt it's usually smaller, and in an alloy it also counts how the atoms share the space.", "Our own script averages the atoms' charges, and gives any maximum of the density on a bond between two like atoms of a non-metal or metalloid to those atoms.", "The values leave out spin–orbit coupling."], "caution": "The crystal's structure or ground state is in some doubt; see the notes after the results.", "values": {"mean_charges_e": {"Tl": 0.64, "Pd": 0.57, "Pt": 0.2, "S": -0.41}, "mean_basin_volumes_Å3": {"Tl": 27.4, "Pd": 14.8, "Pt": 18.8, "S": 22.6}}, "structure": {"cell": {"a": 7.149, "c": 5.915}, "sites": [["Tl", "2d", "1/3", "2/3", 0.3795], ["Pd", "1a", 0, 0, 0], ["Pt", "3e", 0.5, 0, 0], ["S", "6i", 0.1706, 0.8294, 0.802]], "relaxed_in": "r²SCAN", "starting_structure": "a calculated one from the Open Quantum Materials Database"}, "ground_state": {"method": "r²SCAN", "program": "our DFT code", "energy_above_hull_meV_per_atom": 25, "magnetic_order": "none"}, "notes_on_the_results": {"notes": ["The remaining notes are on the crystal's structure and ground state.", "Without spin–orbit coupling, a narrow gap in r²SCAN of a compound of Sb, Te, Hg or Tl can be too wide as well as too narrow."]}, "run_times": {"this_property": ["Our DFT code, r²SCAN single point with Bader charges (12 atoms, 189 k-points): 30 s on 4 vCPUs (Intel Xeon)."]}}